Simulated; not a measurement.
{"material": "amorphous SiO₂/largely crystalline HfO₂ with an oxide layer of B, at 3.6×10¹⁴ cations/cm²", "family": "thinner and thicker dipole layers between amorphous silica and largely crystalline hafnia", "design": {"dopant": "B", "codopant": null, "share": 50, "cations": 4}, "added_cations_1e14_per_cm2": {"B": 3.63}, "method": "Learned potentials made this structure. NEP89 quenched the two films, and PET-MAD relaxed them, and then, with every mass set to 25 u, melted the middle of the stack at 5000 K, held it at 3200 K for 4.5 ps, cooled it to 1400 K in 9 ps and then to 100 K, and relaxed it. r²SCAN at 500 eV (PAW, Γ point, dipole correction) then relaxed it for up to 12 steps, towards 0.12 eV/Å. Atoms tagged 0 stayed where the potentials put them, and those tagged 2 moved as one body. The undoped stacks' and crystalline oxides' values were calculated beforehand in the DFT code, with the same PAW files. A threshold shift is the vacuum step of a blank, which is the same stack with a layer of HfO₂, less this stack's. The blank's layer has as many cations as this one. What HSE06 adds to the blank is taken from a blank with eight. No cell was tested for whether bonds still join the silica to the hafnia.", "check_against_measurements": "At this dose the method failed its check. With La, Al and Y, mean shifts from the blank were 0.165 V off, where predicting no shift gives 0.166, though the three came out in the measured order. From the stack with no layer, which wasn't the check's zero, they were 0.05 V off. The measured values were interpolated or scaled from other doses, and the other elements and quantities are unchecked at this one. No measured shift was compared for B.", "limits": "There is no silicon channel, gate metal or fixed charge, and the layer was put at the interface by hand. The potentials have no explicit long-range electrostatics. PET-MAD's energies favour large dipoles more than r²SCAN's do, so it probably exaggerates differences between layers. The slab's free faces can set its gap. The melt's height is fixed by an assumed volume for each oxide, which the added thickness mostly repeats.", "note": "This is one small glass. Its step scatters from glass to glass by 0.6 to 1.2 V, depending on the layer, so only the mean of many is a prediction. A state's shares are as the DFT code divides it among the atoms, and another division would give other shares.", "zero_of_the_shifts": "The blank only adds HfO₂ to HfO₂, which should shift nothing, yet its vacuum step lies 0.21 ± 0.05 V from that of the stack with no layer, for an unknown cause. So the zero of these shifts is unsure by about that much, and those from the blank were mostly more negative than the measured ones. This layer's mean shift is negative from the blank and positive from the stack with no layer, so the calculation doesn't show which way it moves a threshold.", "threshold_shift_of_all_cells_V": {"mean": -0.098, "standard_error": 0.08, "cells": 127, "mean_from_the_stack_with_no_layer": 0.111}, "r2SCAN": {"vacuum_step_hafnia_less_silica_eV": -1.273, "slab_gap_eV": 4.316, "highest_filled_state_shares": {"O": 0.95, "Si": 0.0, "Hf": 0.05, "B": 0.0}, "lowest_empty_state_shares": {"O": 0.4, "Si": 0.0, "Hf": 0.6, "B": 0.0}, "threshold_shift_V": -0.646, "largest_force_left_eV_per_angstrom": 0.535, "dopants": {"B": {"effective_coordination_number": 2.9, "oxygen_bond_angstrom": 1.375, "share_of_its_oxygens_on_Si": 0.09, "share_of_its_oxygens_on_Hf": 0.91}}, "Si_O_Si_bridges": 45, "oxygens_on_one_Si": 6, "O_O_bonds": 0}, "structure_from_the_learned_potentials": {"cell_angstrom": [10.5, 10.5, 28.0], "elements": "O O O O O O O O Si O Si O O O Si O Si O O Si O Si O O Si Si Si O O O Si O O O Si O Si O O O Si O O O O O O O O Si Si Si Si O Si O O O O Si O O Si O Si O Si O O O Si Si Hf O O Hf Hf O O O O Hf O O O O O Hf O Hf O O O O Hf O O Hf O Hf O Hf O O O O O O Hf O O O O Hf Hf Hf O Hf O O Hf O O O Hf O Hf O O O Hf Hf O O Hf O Hf O O O Hf O Hf O O O B O B O O O B B", "tags": "0010101011011011001010000001111001010101011010001010001011110011101010112121222212122121111211212112121222112222121121221121221221221121111212111111111111", "positions_angstrom": [[5.346, 7.885, 5.677], [6.791, 5.822, 6.078], [7.28, 10.076, 10.726], [0.037, 2.566, 6.893], [6.871, 5.752, 13.629], [3.437, 4.273, 8.312], [9.0, 5.84, 12.277], [1.665, 0.792, 5.925], [3.91, 9.659, 12.635], [7.234, 2.024, 10.216], [1.586, 2.216, 6.687], [7.212, 4.629, 10.072], [10.152, 9.62, 12.057], [2.336, 8.826, 7.424], [7.908, 0.665, 9.7], [1.696, 3.432, 10.059], [7.77, 0.373, 6.526], [4.191, 5.452, 6.054], [7.843, 3.491, 12.313], [1.474, 7.513, 7.9], [5.435, 3.174, 11.769], [8.383, 5.905, 6.347], [7.542, 0.557, 8.122], [5.347, 9.317, 7.874], [9.937, 8.491, 6.137], [5.214, 8.133, 8.988], [2.143, 9.734, 6.063], [0.485, 4.136, 12.182], [7.584, 8.135, 12.561], [3.908, 8.643, 9.783], [0.188, 0.15, 10.935], [5.153, 6.782, 8.073], [8.458, 3.424, 8.213], [2.857, 2.94, 12.324], [2.932, 2.97, 9.127], [5.277, 8.944, 12.213], [5.375, 6.476, 6.476], [8.82, 7.388, 14.527], [8.534, 5.994, 7.973], [2.653, 8.882, 11.935], [9.028, 3.075, 6.715], [4.356, 9.296, 16.551], [9.868, 5.09, 9.96], [8.937, 9.77, 6.227], [0.675, 6.785, 11.861], [9.098, 7.178, 5.601], [3.725, 9.862, 5.622], [1.899, 6.135, 7.12], [9.514, 0.594, 9.895], [8.52, 4.809, 9.083], [6.642, 8.768, 11.399], [2.922, 4.879, 6.882], [5.168, 9.394, 6.245], [10.449, 7.977, 7.592], [7.289, 7.31, 14.018], [0.84, 8.941, 5.358], [6.362, 7.841, 10.087], [1.395, 9.981, 10.045], [0.73, 1.51, 11.656], [1.408, 2.968, 11.587], [6.382, 10.398, 5.812], [2.355, 1.893, 8.074], [2.384, 8.71, 10.32], [3.993, 2.162, 10.01], [6.878, 3.336, 11.036], [8.192, 1.866, 6.018], [4.141, 2.215, 11.635], [2.261, 3.598, 6.09], [1.721, 7.437, 9.507], [8.988, 4.465, 5.863], [10.36, 5.454, 11.469], [8.11, 4.814, 13.171], [4.038, 2.397, 22.216], [4.136, 0.709, 12.195], [2.749, 4.15, 22.586], [5.753, 7.706, 17.041], [1.372, 4.149, 21.117], [0.25, 9.399, 20.82], [8.03, 5.892, 20.626], [8.025, 9.394, 20.625], [4.783, 2.54, 17.139], [4.035, 9.397, 22.217], [6.983, 7.556, 18.86], [5.503, 5.898, 20.819], [5.189, 7.647, 22.638], [6.843, 3.98, 19.087], [2.776, 9.397, 20.634], [5.817, 4.243, 17.433], [9.346, 4.171, 18.491], [9.036, 4.319, 16.299], [7.48, 2.959, 16.808], [7.994, 7.646, 22.578], [6.84, 0.838, 18.935], [8.948, 4.291, 14.408], [1.372, 7.65, 21.118], [9.504, 8.028, 18.475], [2.744, 0.647, 22.588], [2.852, 9.246, 18.457], [1.77, 7.627, 19.065], [4.04, 5.897, 22.214], [9.34, 0.659, 18.362], [6.624, 4.148, 21.111], [4.265, 7.79, 18.554], [10.435, 7.65, 22.642], [5.191, 4.148, 22.639], [2.746, 7.65, 22.59], [10.231, 10.047, 15.705], [4.002, 0.538, 18.53], [9.283, 9.397, 22.209], [2.78, 5.901, 20.633], [0.253, 2.399, 20.82], [5.499, 9.399, 20.821], [6.197, 7.8, 15.067], [9.285, 2.398, 22.21], [5.517, 0.622, 17.256], [0.48, 0.634, 17.228], [5.186, 0.648, 22.641], [3.146, 2.615, 18.57], [7.993, 0.65, 22.574], [10.433, 0.648, 22.638], [10.176, 7.972, 13.151], [6.894, 9.511, 17.105], [7.996, 4.15, 22.587], [4.814, 5.908, 16.973], [6.616, 0.649, 21.109], [8.027, 2.406, 20.626], [8.192, 9.449, 18.574], [0.256, 5.9, 20.825], [10.438, 4.146, 22.64], [1.929, 2.245, 16.82], [1.37, 0.649, 21.116], [9.285, 5.896, 22.212], [3.672, 9.483, 14.225], [1.799, 4.121, 18.965], [6.619, 7.649, 21.108], [4.275, 4.275, 18.832], [3.123, 6.004, 18.53], [1.66, 9.421, 16.743], [2.09, 6.12, 16.843], [2.778, 2.395, 20.634], [8.703, 6.234, 18.601], [5.5, 2.399, 20.821], [8.292, 2.477, 18.612], [7.541, 5.656, 16.995], [10.15, 6.006, 16.92], [1.527, 0.516, 18.95], [0.912, 5.587, 16.629], [0.847, 4.318, 15.937], [0.78, 9.166, 15.634], [0.962, 8.307, 14.62], [10.157, 2.44, 16.486], [5.19, 0.536, 15.254], [0.902, 3.045, 16.411], [4.423, 9.936, 15.261]]}, "structure_after_r2SCAN": {"cell_angstrom": [10.5, 10.5, 28.0], "elements": "O O O O O O O O Si O Si O O O Si O Si O O Si O Si O O Si Si Si O O O Si O O O Si O Si O O O Si O O O O O O O O Si Si Si Si O Si O O O O Si O O Si O Si O Si O O O Si Si Hf O O Hf Hf O O O O Hf O O O O O Hf O Hf O O O O Hf O O Hf O Hf O Hf O O O O O O Hf O O O O Hf Hf Hf O Hf O O Hf O O O Hf O Hf O O O Hf Hf O O Hf O Hf O O O Hf O Hf O O O B O B O O O B B", "tags": "0010101011011011001010000001111001010101011010001010001011110011101010112121222212122121111211212112121222112222121121221121221221221121111212111111111111", "positions_angstrom": [[5.346, 7.885, 5.677], [6.791, 5.822, 6.078], [7.272, 10.071, 10.679], [0.037, 2.566, 6.893], [7.246, 5.858, 13.93], [3.437, 4.273, 8.312], [8.896, 5.724, 12.062], [1.665, 0.792, 5.925], [4.029, 9.689, 12.702], [7.429, 2.034, 10.332], [1.586, 2.216, 6.687], [7.28, 4.594, 10.147], [10.326, 9.741, 12.15], [2.336, 8.826, 7.424], [7.954, 0.656, 9.699], [1.714, 3.475, 10.038], [7.77, 0.373, 6.526], [4.191, 5.452, 6.054], [7.748, 3.477, 12.55], [1.474, 7.513, 7.9], [5.462, 3.14, 11.738], [8.383, 5.905, 6.347], [7.542, 0.557, 8.122], [5.347, 9.317, 7.874], [9.937, 8.491, 6.137], [5.214, 8.133, 8.988], [2.143, 9.734, 6.063], [0.542, 4.24, 12.144], [7.643, 8.094, 12.432], [3.935, 8.634, 9.84], [0.251, 0.22, 10.934], [5.153, 6.782, 8.073], [8.458, 3.424, 8.213], [2.878, 2.957, 12.305], [2.932, 2.97, 9.127], [5.305, 8.925, 12.147], [5.375, 6.476, 6.476], [9.345, 7.572, 14.186], [8.534, 5.994, 7.973], [2.678, 8.87, 12.07], [9.028, 3.075, 6.715], [5.054, 9.568, 16.56], [9.933, 5.124, 9.873], [8.937, 9.77, 6.227], [0.693, 6.817, 11.873], [9.098, 7.178, 5.601], [3.725, 9.862, 5.622], [1.899, 6.135, 7.12], [9.564, 0.494, 9.863], [8.52, 4.809, 9.083], [6.68, 8.741, 11.348], [2.922, 4.879, 6.882], [5.168, 9.394, 6.245], [10.449, 7.977, 7.592], [7.732, 7.443, 13.933], [0.84, 8.941, 5.358], [6.39, 7.82, 10.038], [1.505, 10.035, 10.123], [0.702, 1.617, 11.614], [1.431, 3.05, 11.567], [6.382, 10.398, 5.812], [2.355, 1.893, 8.074], [2.427, 8.717, 10.373], [3.983, 2.15, 10.002], [6.962, 3.324, 11.148], [8.192, 1.866, 6.018], [4.156, 2.219, 11.616], [2.261, 3.598, 6.09], [1.727, 7.484, 9.522], [8.988, 4.465, 5.863], [10.341, 5.517, 11.41], [8.29, 4.82, 13.239], [4.938, 2.808, 22.174], [4.132, 0.712, 12.175], [3.649, 4.561, 22.544], [6.555, 8.06, 17.057], [2.273, 4.56, 21.074], [1.151, 9.811, 20.778], [8.93, 6.304, 20.584], [8.925, 9.805, 20.583], [5.587, 2.904, 17.066], [4.935, 9.808, 22.175], [7.845, 7.936, 18.79], [6.404, 6.309, 20.776], [6.089, 8.058, 22.595], [7.719, 4.449, 19.03], [3.677, 9.809, 20.592], [6.62, 4.619, 17.387], [10.201, 4.495, 18.315], [9.789, 4.64, 16.169], [8.26, 3.291, 16.756], [8.895, 8.057, 22.536], [7.676, 1.229, 18.85], [9.397, 4.417, 14.31], [2.272, 8.061, 21.076], [10.358, 8.279, 18.629], [3.644, 1.059, 22.546], [3.742, 9.609, 18.428], [2.635, 8.023, 19.012], [4.941, 6.308, 22.172], [10.233, 1.127, 18.562], [7.524, 4.56, 21.069], [5.12, 8.15, 18.583], [11.336, 8.061, 22.599], [6.091, 4.559, 22.597], [3.647, 8.061, 22.548], [10.601, 10.042, 16.498], [4.882, 0.902, 18.471], [10.184, 9.808, 22.167], [3.681, 6.312, 20.591], [1.153, 2.811, 20.778], [6.4, 9.811, 20.779], [6.868, 8.141, 15.07], [10.185, 2.81, 22.168], [6.318, 0.981, 17.136], [1.284, 1.069, 17.348], [6.087, 1.06, 22.599], [3.979, 2.978, 18.519], [8.894, 1.061, 22.532], [11.334, 1.06, 22.596], [10.896, 8.236, 13.234], [7.683, 9.878, 17.075], [8.896, 4.562, 22.545], [5.572, 6.277, 16.976], [7.517, 1.06, 21.067], [8.927, 2.818, 20.584], [9.155, 9.807, 18.433], [1.156, 6.312, 20.783], [11.338, 4.558, 22.598], [2.72, 2.684, 16.786], [2.27, 1.06, 21.074], [10.185, 6.308, 22.17], [4.082, 9.664, 14.32], [2.654, 4.518, 18.93], [7.519, 8.06, 21.066], [5.122, 4.621, 18.804], [3.942, 6.349, 18.479], [2.383, 9.863, 16.806], [2.836, 6.423, 16.821], [3.679, 2.806, 20.592], [9.485, 6.534, 18.539], [6.401, 2.811, 20.779], [9.067, 2.853, 18.572], [8.314, 5.997, 16.894], [10.881, 6.406, 16.75], [2.45, 1.047, 18.93], [1.646, 5.949, 16.542], [1.544, 4.672, 15.834], [1.263, 9.387, 16.042], [1.407, 8.677, 14.911], [10.96, 2.704, 16.272], [5.716, 0.776, 15.163], [1.672, 3.385, 16.279], [4.963, 10.173, 15.256]]}, "run_times": ["melt and quench of 2 cells with the learned potential PET-MAD, 64 runs (154 atoms): 2,157 to 5,452 s each on 4 vCPUs (AMD EPYC, Intel Xeon).", "r²SCAN relaxation, 128 runs (154 atoms): 102 to 802 s each on 16 vCPUs (AMD EPYC, Intel Xeon).", "HSE06 single point, 4 runs (154 atoms): 323 to 417 s each on 16 vCPUs (AMD EPYC)."]}